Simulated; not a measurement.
{"formula": "La4PtO7", "space_group": "C2/m", "property": "refractive index and optical absorption", "method": {"name": "r²SCAN by independent particles, moved to HSE06's gap, without excitons, local fields, phonons or spin–orbit coupling", "program": "dft", "known_error": "In our tests on 54 crystals with direct gaps over 1.2 eV, it missed the refractive index measured below the gap by 3% on average, while Abbe numbers were about a quarter too high, and absorption near the edge was often only half the measured."}, "notes": ["If p, d or f levels of Pt form a band edge, spin–orbit coupling mixes them, which can brighten a weak or forbidden transition, though not one that parity forbids, and can shrink the spread between polarisations. r²SCAN misplaces the f levels of La, so the transitions from or to them are unreliable.", "The onsets share the error of HSE06's gap. We have no test on such crystals, and in our tests on nine compounds of Pd, Pt or Ir without moments, none an oxide, fluoride or chloride, HSE06 missed the measured gap by 0.3 eV on average, either way.", "Coordinates of k are in the reciprocal axes of the conventional cell."], "caution": "Some of these results are doubtful; see the notes after them.", "structure": {"cell": {"a": 13.441, "b": 4.053, "c": 9.372, "beta": 132.99}, "sites": [["La", "4i", 0.2497, 0, 0.8395], ["La", "4i", 0.4159, 0, 0.6142], ["Pt", "2a", 0, 0, 0], ["O", "2b", 0, 0.5, 0], ["O", "4i", 0.0893, 0, 0.891], ["O", "4i", 0.2022, 0, 0.5525], ["O", "4i", 0.3693, 0, 0.3067]], "relaxed_in": "r²SCAN", "starting_structure": "a calculated one, made by putting other elements into a structure from the Materials Project or the Crystallography Open Database and relaxing it with the learned potential PET-OMat"}, "values": {"refractive_index_at_long_wavelengths": 2.15, "electronic_permittivity": 4.62, "refractive_index_at_589_nm": 2.21, "refractive_index_at_589_nm_by_polarisation": {"at 60° from c": 2.12, "along b": 2.24, "at 17° from a": 2.26}, "birefringence_at_long_wavelengths": 0.119, "birefringence_at_589_nm": 0.141, "abbe_number": null, "onset_of_direct_absorption_at_1_per_μm_eV": 3.75, "onset_above_band_gap_eV": 1.66, "onset_of_direct_absorption_at_10_per_μm_eV": 4.19, "direct_absorption_at_589_nm_per_μm": 0, "efficiency_of_an_ideal_solar_cell_0.5_μm_thick_by_direct_absorption_percent": 1.6}, "ground_state": {"method": "r²SCAN", "program": "dft", "energy_above_hull_meV_per_atom": 14, "magnetic_order": "none"}, "notes_on_the_results": {"notes": ["Every transition is moved up by 1.32 eV, which makes the least direct gap 2.71 eV, as in HSE06. The band gap in HSE06 is 2.09 eV, and without phonons nothing is absorbed between the two.", "The transition across r²SCAN's least direct gap, at a point near k = (0.78, 0, −0.22), is weak: its Kane energy 2|p|²/m is 0.01 eV, as a mean over polarisations. No transition at that point up to 3.0 eV higher has a mean Kane energy of 1 eV.", "Direct absorption that is under 1 per μm, but can still matter in a thick piece, begins at the least direct gap of 2.71 eV.", "Some polarisation reaches 1 per μm at 2.73 eV, but from 2.78 to 3.67 eV none does, and only at 4.17 eV do they all. The first polarisation lies at 13° from a and the last at 63° from a, 77° apart. In between, the strongest absorption falls back to 0.40 per μm, at 2.92 eV.", "Up to 10 eV, the mean ε₂, smoothed, has peaks of 1.3 at 4.3 eV, 1.5 at 4.8 eV and 7.0 at 7.9 eV.", "The mean index rises by 0.0470 from 656 to 486 nm, for an Abbe number of 25.7, which doesn't count, since the crystal absorbs at or near those wavelengths.", "Sunlight (AM1.5G) offers 12.7 mA/cm² above the band gap of 2.09 eV, of which a film 500 nm thick on a mirror, with no reflection at its front, absorbs 1.0 by direct transitions. With only the radiative loss of a perfect absorber with that gap, a film's efficiency would be 1.6%. With so indirect a gap a real film also absorbs with a phonon's help, as silicon does, and could be far more efficient.", "Spin–orbit coupling, which is left out, narrows the band gap by 0.08 eV, but hardly changes the least direct one.", "A weaker band lies below the main absorption, and the onset at 1 per μm may be either's.", "The remaining notes are on the crystal's structure and ground state.", "The crystal lies 14 meV per atom above another structure of this formula, one built by analogy in space group P-1.", "In our tests on compounds of Rh, Ir, Pd, Pt or Au with oxygen or a halogen, so narrow a gap in r²SCAN was typically 45 to 65% narrower than HSE06's, which may itself be too wide."]}, "run_times": {"this_property": ["HSE06 single point with band energies (12 atoms, 81 k-points, bands at 7 k-points): 44 s on 16 vCPUs (AMD EPYC).", "r²SCAN single point with independent-particle optics, 2 runs (12 atoms, 180 k-points): 31 s (1 k-point for the optics, 70 empty bands) and 18 min (93 empty bands) on 4 vCPUs (AMD EPYC).", "Together these used 88 vCPU-minutes."]}}